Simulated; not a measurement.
{"formula": "NaAlGe", "space_group": "P4/nmm", "property": "relaxed structure and ground state", "method": {"name": "PBE", "program": "dft", "in_general": "The crystal is relaxed with density functional theory in a plane-wave PAW code, using PBE, a GGA functional, with spin. DFT starts from a learned potential's guess (PET-MAD or PET-OMat) where that lies near the starting structure, and from the starting structure too where the guess goes far. A few collinear magnetic orders are tried wherever a moment survives, and the relaxation keeps the starting symmetry unless such an order lowers it. All this is at 0 K, for perfectly ordered crystals, without zero-point energy, spin–orbit coupling, a Hubbard U or long-range dispersion forces."}, "values": {"volume_Å3_per_atom": 21.71, "density_g_per_cm3": 3.13, "formation_energy_eV_per_atom": -0.196, "band_gap_eV": 0.0, "magnetic_order": "none"}, "structure": {"origin_choice": 2, "cell": {"a": 4.185, "c": 7.436}, "sites": [["Na", "2c", 0.25, 0.25, 0.361], ["Al", "2a", 0.75, 0.25, 0], ["Ge", "2c", 0.25, 0.25, 0.7852]], "relaxed_in": "PBE", "starting_structure": "a measured one from the Crystallography Open Database", "before_relaxation": {"space_group": "P4/nmm", "origin_choice": 2, "cell": {"a": 4.164, "c": 7.427}, "sites": [["Na", "2c", 0.25, 0.25, 0.382], ["Al", "2a", 0.75, 0.25, 0], ["Ge", "2c", 0.25, 0.25, 0.783]]}}, "measured": ["Measured at an unlisted temperature: a = 4.164 Å and c = 7.427 Å (Zeitschrift für Naturforschung B 34, 352, 1979; COD 7221266). The relaxed volume is 1.1% larger. In the measured cell, the relaxed fractional coordinates put every atom within 0.16 Å of its measured place. One Na atom's 4 nearest Na in the measured crystal lie at a mean of 3.43 Å, and in the relaxed one the same atoms lie at a mean of 3.61 Å. One Na atom's 4 nearest Al in the measured crystal lie at a mean of 3.52 Å, and in the relaxed one the same atoms lie at a mean of 3.40 Å. Either the calculation or the measurement may be at fault, since published coordinates are often much less sure than the cell."], "notes_on_the_results": {"notes": ["Relaxed NaAlGe: space group P4/nmm, 6 atoms in the primitive cell, 21.71 Å³ per atom, 3.13 g/cm³", "Neighbours: Na has 5 Ge at 3.15 Å, 4 Al at 3.40 Å and 4 Na at 3.61 Å. Al has 4 Ge at 2.63 Å, 4 Al at 2.96 Å and 4 Na at 3.40 Å. Ge has 4 Al at 2.63 Å and 5 Na at 3.15 Å.", "DFT ends in this structure both from the starting structure and from a learned potential's guess.", "Formation energy: −0.196 eV per atom, from bcc Na (space group Im-3m), fcc Al (space group Fm-3m) and Ge (space group Fd-3m).", "Magnetism: no moments survive from a start with parallel spins.", "Band gap (PBE): none, as the valence and conduction bands overlap, by at least 0.29 eV. The density of states at the Fermi level, averaged over about 0.1 eV, is 0.18 per eV per atom."]}, "run_times": {"this_calculation": ["PBE single point, 5 runs (6 atoms): from 4 s (294 k-points, light settings) to 9 s (720 k-points) on 4 vCPUs (AMD EPYC), summing to 33 s.", "PBE relaxation, 2 runs (6 atoms): 8 s (128 k-points, 5 steps) and 9 s (294 k-points, 6 steps) on 4 vCPUs (AMD EPYC).", "PBE single point with band energies, 3 runs (6 atoms, 384 k-points): from 7 s (bands at 32 k-points) to 13 s (bands at 165 k-points) on 4 vCPUs (AMD EPYC), summing to 28 s.", "PBE single point with band energies (6 atoms, 384 k-points, bands at 514 k-points): 6 s on 16 vCPUs (AMD EPYC).", "Together these used 6.8 vCPU-minutes."]}}